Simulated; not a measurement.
{"material": "amorphous Si₅₄B₂₇Zn₁₄Ca₅ oxide", "family": "silicate glasses and oxynitrides", "design": {"base": "Si", "second": "Zn", "second_percent": 14, "third": "B", "third_percent": 27, "fourth": "Ca", "fourth_percent": 5, "nitrogen": 0}, "nominal_atomic_percent": {"B": 10.09, "Ca": 1.87, "O": 62.62, "Si": 20.19, "Zn": 5.23}, "method": "The learned potential PET-MAD-S 1.6 cooled 6 melts of about 99 atoms (starting temperature 3800 to 4500 K) at 100 to 120 K/ps, with its pressure corrected to DFT's, to 45% of their starting temperature, and then to 300 K in a few ps. r²SCAN+rVV10 then relaxed each glass's atoms and volume at 0 K. Springs kept the hot anions from pairing. So fast a quench leaves more disorder than a real glass has, and the composition may really crystallise or unmix. VASP then calculated the cells in r²SCAN+rVV10 at one k-point, without spin. A cell counts as relaxed if no force is over 0.15 eV/Å. A learned potential proposes how the ions follow a strain or a field, and directions in which it slides are pinned. That can leave one cell's modulus a fifth too high. The moduli are Voigt's averages, an upper bound. Neighbours are counted within 1.32 times the cation's usual distance to its three nearest anions, and their means are over the cations. The mean bond length averages each kind of bond's median. The formation energy is from the elements' crystals and molecules, whose runs had their own cutoff and k-meshes, with no correction. The electrons' responses are plain r²SCAN's. The spectrum is of independent electrons on a finer mesh, with the empty bands raised by HSE06's shift. Tauc's line is fitted where α is 30,000 to 200,000 per cm, and no gap is given where it ends well below the cells' lowest transitions. The index is at 633 nm, from ε∞ in a finite field, with that spectrum's dispersion.", "check_against_measurements": {"summary": "Against measurements on dense films and bulk glasses of oxides and oxynitrides, this method's mean error, and its root-mean-square error in a change, were: density 1% low and 5% (45 cases); Young's modulus 18% low and 21% (29 cases); index 1% high and 3% (34 cases); dielectric constant κ 3% low and 37% (76 cases); Tauc gap 13% low and 23% (31 cases, and 1 with no value). Over amorphous materials of all sorts, they were 1% high and 2% for 50 bond lengths, and 1% high and 13% for 53 coordination numbers. No formation energy or thermal conductivity was compared.", "properties": {"density": {"bar": "met", "least_change_taken_as_resolved": "12%"}, "Young's modulus": {"bar": "missed, with an error in a change of 21% (23% among films), against a bar of 11% and 64% for predicting no change", "least_change_taken_as_resolved": "26%"}, "refractive index": {"bar": "missed, with an error in a change of 4.1% among films, against a bar of 3.5% and 19% for predicting no change", "least_change_taken_as_resolved": "7%"}, "dielectric constant κ": {"bar": "missed, with an error in a change of 37% (45% among films), against a bar of 15% and 90% for predicting no change", "least_change_taken_as_resolved": "57%"}, "Tauc gap": {"bar": "missed, with an error in a change of 23%, against a bar of 9% and 39% for predicting no change", "least_change_taken_as_resolved": "26%"}, "mean bond length": {"bar": "missed, with an error in a change of 2.7% among films, against a bar of 2% and 22% for predicting no change", "least_change_taken_as_resolved": "4%"}, "mean coordination number": {"bar": "missed, with an error in a change of 13% (15% among films), against a bar of 10% and 69% for predicting no change", "least_change_taken_as_resolved": "17%"}}}, "caution": "Some of these results are doubtful; see the notes after them.", "density_g_per_cm3": {"mean": 2.406, "standard_error": 0.045, "cells": 6}, "youngs_modulus_gpa": {"mean": 48.523, "standard_error": 2.814, "cells": 6}, "refractive_index": {"mean": 1.509, "standard_error": 0.011, "cells": 4}, "static_dielectric_constant": {"mean": 4.852, "standard_error": 0.176, "cells": 4}, "tauc_gap_ev": {"mean": 5.897, "standard_error": 0.023, "cells": 4}, "mean_coordination": {"mean": 3.788, "standard_error": 0.029, "cells": 6}, "mean_bond_length_angstrom": {"mean": 1.666, "standard_error": 0.004, "cells": 6}, "formation_energy_ev_per_atom": {"mean": -2.711, "standard_error": 0.013, "cells": 6}, "reuss_lower_bound_on_youngs_modulus_gpa": 40.508, "neighbours": {"B": {"O": {"number": 3.017, "median_distance_angstrom": 1.368}}, "Ca": {"O": {"number": 5.364, "median_distance_angstrom": 2.355}}, "O": {"B": {"number": 0.487, "median_distance_angstrom": 1.368}, "Ca": {"number": 0.159, "median_distance_angstrom": 2.355}, "Si": {"number": 1.29, "median_distance_angstrom": 1.619}, "Zn": {"number": 0.325, "median_distance_angstrom": 1.961}}, "Si": {"O": {"number": 4.0, "median_distance_angstrom": 1.619}}, "Zn": {"O": {"number": 3.903, "median_distance_angstrom": 1.961}}}, "spectrum": {"note": "Near and below the gap it includes the defect states that so fast a quench leaves.", "photon_energy_ev": [4.9, 5.4, 5.9, 6.4, 6.9, 7.4, 7.9, 8.4, 8.9], "epsilon_2": [0.007, 0.013, 0.046, 0.057, 0.129, 0.221, 0.326, 0.431, 0.645]}, "notes_on_the_results": {"known_limit": "Over the 6 cells of amorphous Si₅₄B₂₇Zn₁₄Ca₅ oxide, 3 of the 60 B atoms have only two neighbours. The learned potential's fast quench often leaves such atoms, so boron's coordination here, and the properties that depend on it, needn't be a real glass's.", "remarks": ["HSE06's highest filled and lowest empty levels at Γ, which may be a defect's, lie 5.66, 5.59, 5.35, 4.66 eV apart in the cells. It puts the six levels on each side of the gap 1.26 eV further apart, on average, than r²SCAN does.", "Tauc's line is fitted to the cells' mean r²SCAN spectrum of independent electrons, raised by that much, where α is 30,000 to 200,000 cm⁻¹. α first reaches 10,000 cm⁻¹ at 6.00 eV and 100,000 cm⁻¹ at 8.30 eV.", "The cells' own indices are 1.510, 1.535, 1.512, 1.480, and those cells' mean density is 2.443 g/cm³."]}, "run_times": ["melt and quench on the learned potential PET-MAD-S 1.6 (with VASP's single points, to correct its pressure), 6 runs (99 atoms): 3,650 to 5,333 s each on 4 vCPUs (AMD EPYC, Intel Xeon).", "r²SCAN+rVV10 relaxation in VASP, 6 runs (99 atoms): 586 to 1,508 s each on 16 vCPUs (AMD EPYC, Intel Xeon).", "r²SCAN response to a field in VASP, 4 runs (99 atoms): 874 to 3,391 s each on 16 vCPUs (AMD EPYC, Intel Xeon).", "r²SCAN+rVV10 force constants in VASP, 4 runs (99 atoms): 1,096 to 1,622 s each on 16 vCPUs (AMD EPYC, Intel Xeon).", "r²SCAN+rVV10 elastic constants in VASP, 6 runs (99 atoms): 1,411 to 2,518 s each on 16 vCPUs (AMD EPYC, Intel Xeon).", "HSE06 levels in VASP, 4 runs (99 atoms): 152 to 209 s each on 16 vCPUs (AMD EPYC, Intel Xeon).", "r²SCAN optical spectrum in VASP, 4 runs (99 atoms): 418 to 709 s each on 16 vCPUs (AMD EPYC, Intel Xeon).", "r²SCAN response to a field in VASP (again, by damped steps, as the Born charges had missed their sum rule) (99 atoms): 2,619 s on 16 vCPUs (AMD EPYC)."]}